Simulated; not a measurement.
{"formula": "CdSe", "space_group": "R3m", "property": "Seebeck coefficient against doping and temperature", "of": {"carriers": "holes"}, "method": {"name": "Boltzmann equation at a constant relaxation time, on r²SCAN's bands with spin–orbit coupling and without rVV10", "program": "The DFT code and BoltzTraP2 26.3.1", "known_error": "In our only tests with gaps over 1 eV in r²SCAN, on three oxides and TiCoSb, whose gaps reach 2.2 eV, it fell short of all 14 measured coefficients, typically by a third. Our checks add no k-points between the lines that a note describes, so a value can occasionally be off by several times what they show, above all where many bands cross near an edge, as in a supercell."}, "notes": ["Each mass is that of one parabolic band with as many holes and the same conductivity or Seebeck coefficient.", "The values without an axis are for grains of all orientations side by side.", "While one sign of carrier conducts, the coefficient depends on how the relaxation time changes with energy, and not on its length. The second set of values has scattering in proportion to the density of states, which in doped crystals missed measurements by more, nearly always falling short, and sometimes had the wrong sign.", "Doping only moves the Fermi level in the static crystal's bands, which is crude at 10²¹ per cm³. Phonon drag and polarons are left out, and whether the crystal can be so doped or so heated isn't calculated."], "caution": "Some of these results are doubtful; see the notes after them.", "structure": {"cell": {"a": 4.315, "c": 31.698}, "sites": [["Cd", "3a", 0, 0, 0], ["Cd", "3a", 0, 0, 0.2222], ["Cd", "3a", 0, 0, 0.4445], ["Se", "3a", 0, 0, 0.0835], ["Se", "3a", 0, 0, 0.3056], ["Se", "3a", 0, 0, 0.5279]], "relaxed_in": "r²SCAN+rVV10", "starting_structure": "a calculated one from the Alexandria database"}, "values": {"net_doping_per_cm3": [1e+18, 1e+19, 1e+20, 1e+21], "seebeck_coefficient_microvolt_per_K": {"300 K": [513, 318, 141, 42], "600 K": [609, 412, 222, 85], "900 K": [644, 473, 280, 125]}, "seebeck_coefficient_with_scattering_by_density_of_states_microvolt_per_K": {"300 K": [441, 252, 99, 10], "600 K": [545, 349, 164, 32], "900 K": [27, 394, 212, 58]}, "seebeck_coefficient_by_axis_microvolt_per_K": {"a": {"300 K": [508, 313, 140, 43], "600 K": [608, 411, 222, 88], "900 K": [647, 475, 283, 129]}, "c": {"300 K": [526, 328, 144, 39], "600 K": [611, 413, 221, 79], "900 K": [638, 469, 275, 115]}}, "conductivity_over_relaxation_time_1e18_per_ohm_m_s": {"300 K": [0.031, 0.3, 2.9, 23], "600 K": [0.028, 0.28, 2.7, 23], "900 K": [0.026, 0.26, 2.5, 22]}, "conductivity_over_relaxation_time_by_axis_1e18_per_ohm_m_s": {"a": {"300 K": [0.032, 0.32, 3.0, 24], "600 K": [0.029, 0.29, 2.8, 23], "900 K": [0.027, 0.26, 2.6, 23]}, "c": {"300 K": [0.028, 0.28, 2.9, 22], "600 K": [0.027, 0.27, 2.6, 21], "900 K": [0.025, 0.25, 2.4, 20]}}, "undoped_seebeck_coefficient_microvolt_per_K": {"600 K": -672, "900 K": -449}, "undoped_seebeck_coefficient_with_scattering_by_density_of_states_microvolt_per_K": {"600 K": -832, "900 K": -548}, "undoped_seebeck_coefficient_by_axis_microvolt_per_K": {"a": {"600 K": -664, "900 K": -442}, "c": {"600 K": -688, "900 K": -462}}, "undoped_conductivity_over_relaxation_time_1e18_per_ohm_m_s": {"600 K": 0.00024, "900 K": 0.011}, "undoped_conductivity_over_relaxation_time_by_axis_1e18_per_ohm_m_s": {"a": {"600 K": 0.00023, "900 K": 0.011}, "c": {"600 K": 0.00024, "900 K": 0.011}}, "undoped_carriers_of_each_sign_per_cm3": {"600 K": 900000000000000.0, "900 K": 4.6e+16}, "fermi_level_below_the_valence_band_top_eV": {"300 K": [-0.08, -0.02, 0.06, 0.27], "600 K": [-0.23, -0.11, 0.02, 0.26], "900 K": [-0.4, -0.22, -0.03, 0.23]}, "conductivity_mass_in_electron_masses": {"300 K": [0.92, 0.93, 0.96, 1.2], "600 K": [1.0, 1.0, 1.0, 1.2], "900 K": [1.1, 1.1, 1.1, 1.3]}, "seebeck_mass_in_electron_masses": {"300 K": [1.2, 1.2, 1.2, 1.4], "600 K": [1.2, 1.2, 1.2, 1.5], "900 K": [1.3, 1.3, 1.3, 1.6]}, "highest_power_factor_over_relaxation_time_1e10_W_per_m_K2_s": {"300 K": 5.9, "600 K": 16, "900 K": 34}, "doping_at_that_power_factor_per_cm3": {"300 K": 1e+20, "600 K": 1e+21, "900 K": 1e+21}, "seebeck_coefficient_at_that_power_factor_microvolt_per_K": {"300 K": 136, "600 K": 85, "900 K": 125}, "with_a_coefficient_of_at_least_100_microvolt_per_K": {"highest_power_factor_over_relaxation_time_1e10_W_per_m_K2_s": {"600 K": 16}, "doping_at_that_power_factor_per_cm3": {"600 K": 4e+20}, "seebeck_coefficient_at_that_power_factor_microvolt_per_K": {"600 K": 124}}, "gap_of_these_bands_eV": 1.0}, "ground_state": {"method": "r²SCAN+rVV10", "program": "dft", "energy_above_hull_meV_per_atom": 0, "magnetic_order": "none"}, "notes_on_the_results": {"notes": ["The undoped crystal's own electrons and holes change the coefficient by 10 μV/K or more up to 10¹⁸ per cm³ at 900 K, and the second set's often at heavier doping and lower temperature too. Those values hang on the gap, and on giving electrons and holes the same relaxation time. r²SCAN usually makes a gap too narrow. HSE06 gives these bands a gap of 1.44 eV.", "The bands have a gap of 1.00 eV, against a gap of 1.12 eV without spin–orbit coupling.", "Within 0.3 eV of their top, the valence bands have maxima at Γ (one valley), at Γ (one valley, 0.02 eV lower) and at the zone-boundary point k = (0, 0, 1.5) (one valley, 0.21 eV lower). Here k is in the reciprocal axes of the conventional cell. Valleys with a barrier of under 15 meV between them count as one. Where two bands cross, the interpolation can make the crossing look like a valley.", "The sums count the calculated bands' states within 1.2 eV of the band edges, with BoltzTraP2's limit on the Fermi function's argument (fd._FD_XMAX) set to 60. For the second set, our script finds the mean squared velocity at each energy in bins of 0.005 meV, on up to eight randomly shifted k-meshes.", "BoltzTraP2 interpolated the bands from 433 k-points that symmetry leaves distinct, and misses further points near the edges by about 1 meV. The crystal's lattice planes lie up to 10.6 Å apart, so each k-point near a band edge was put on a line of 16 across the zone, at right angles to those planes. As a check, the sums were repeated with lines of half as many, and with a Fourier series that is smoother from one line to the next, each time with other random shifts. That changes the given tables of Seebeck coefficients and conductivities by 4% or less, with a coefficient's size taken as at least 86 μV/K and at most 500.", "The undoped values hang on the gap, and the coefficient above all on the assumption that electrons and holes have the same relaxation time. At 600 and 900 K they hold only for a perfect crystal, since a real one's defects can outnumber so few carriers. At 300 K so few carriers cross the gap that they aren't given.", "The highest power factor is sought among the dopings of 10¹⁷ to 10²¹ per cm³ that give the coefficient the carriers' own sign, and leave the Fermi level within 0.5 eV of the gap. At 600 and 900 K it is still rising at one of those limits. At 600 K its coefficient is under 100 μV/K in size, so the carriers' own conduction of heat would leave a poor thermoelectric.", "The remaining notes are on the crystal's structure and ground state.", "At its size, the gap in r²SCAN+rVV10 is typically 20 to 40% too narrow, by our tests, and can be under half the real one."]}, "run_times": {"this_property": ["r²SCAN single point, 2 runs (6 atoms): 6 s (64 k-points) and 13 s (338 k-points) on 4 vCPUs (AMD EPYC).", "r²SCAN single point with band energies, 2 runs (6 atoms, 64 k-points): 6 s (bands at 3 k-points) and 8 s (bands at 48 k-points) on 4 vCPUs (AMD EPYC).", "r²SCAN+SOC single point with band energies, 2 runs (6 atoms, 64 k-points): 8 s (bands at 42 k-points) and 14 s (bands at 52 k-points) on 16 vCPUs (AMD EPYC).", "r²SCAN+SOC single point with band energies, 2 runs (6 atoms, 64 k-points): 12 s (bands at 3 k-points) and 19 s (bands at 12 k-points) on 4 vCPUs (AMD EPYC).", "r²SCAN+SOC single point with band energies, 2 runs (6 atoms, 64 k-points, bands at 175 k-points): 4.2 to 8.0 min each on 4 vCPUs (Intel Xeon).", "BoltzTraP2, band interpolation and Boltzmann transport, 3 runs (6 atoms, 16 bands): from 47 s (433 irreducible k-points) to 58 s (237 irreducible k-points) on 4 vCPUs (AMD EPYC), summing to 2.6 min.", "BoltzTraP2, band interpolation and search for valleys (6 atoms, 16 bands, 89 irreducible k-points): 12 s on 4 vCPUs (AMD EPYC).", "Together these used 70 vCPU-minutes."]}}